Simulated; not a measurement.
{"formula": "BaSrZn2O2Se2", "space_group": "P3m1", "property": "second-order optical susceptibility", "method": {"name": "r²SCAN perturbation theory to third order, for the electrons at low frequency with the ions held", "program": "The DFT code, with our own scripts for the figures over directions", "known_error": "In our tests on 17 crystals with gaps over 1.5 eV in r²SCAN, a main entry was typically 15% from the one measured with infrared light and at worst 3 times it, in NaNO₂, and small entries were far rougher."}, "notes": ["The response has local fields but no excitons, and keeps r²SCAN's own gap, which is about 2.6 eV on its k-mesh, though a mesh can miss the band edges.", "d is half of χ⁽²⁾, in Voigt's notation with x along a and z along c. Symmetry, and Kleinman's at low frequency, gives the entries that aren't listed, and all change sign in the inverted crystal.", "A powder's d is Kurtz and Perry's root mean square over orientations, which ignores phase matching. The largest d is a size, without its sign.", "Miller's ratio is the powder's d over the cube of the mean linear susceptibility.", "r²SCAN can make the gap of an oxide of Zn far too narrow and the electrons' response too large, as in our tests it made ZnO's d₃₃ three times what Zu et al. (arXiv:2304.14532) measured.", "The remaining notes are on the crystal's structure and ground state.", "The gap in r²SCAN is typically 20 to 30% too narrow, by our tests."], "structure": {"cell": {"a": 4.091, "c": 12.048}, "sites": [["Ba", "1a", 0, 0, 0], ["Sr", "1b", "1/3", "2/3", 0.4996], ["Zn", "1c", "2/3", "1/3", 0.2891], ["Zn", "1c", "2/3", "1/3", 0.7716], ["O", "1c", "2/3", "1/3", 0.4456], ["O", "1c", "2/3", "1/3", 0.9285], ["Se", "1a", 0, 0, 0.6974], ["Se", "1b", "1/3", "2/3", 0.2145]], "relaxed_in": "r²SCAN", "starting_structure": "a calculated one from the Open Quantum Materials Database"}, "values": {"powder_d_pm_per_V": 2.63, "largest_d_with_pump_and_harmonic_polarised_alike_pm_per_V": 5.42, "light_polarised_for_that_d": "along c", "d_pm_per_V": {"d33": 5.42, "d22": -1.94, "d31": -0.19}, "refractive_indices_for_light_polarised": {"across c": 2.287, "along c": 2.045}, "miller_ratio_pm_per_V": 0.045}, "ground_state": {"method": "r²SCAN", "program": "dft", "energy_above_hull_meV_per_atom": 24, "magnetic_order": "none"}, "run_times": {"this_property": ["r²SCAN DFPT Raman tensors and χ⁽²⁾ with their ground state (8 atoms, 72 k-points, 400-point k-mesh for the density and further k-points of its own for the field's response): 3.0 min on 16 vCPUs (AMD EPYC)."]}}